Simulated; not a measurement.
{"formula": "CrWF6", "space_group": "R-3", "property": "band gap", "method": {"name": "HSE06, without phonons or spin–orbit coupling", "program": "dft", "known_error": "In our tests on 44 magnetic insulators of 3d metals, HSE06 missed the measured gap, mostly an edge of absorption, by 0.7 eV on average, and was usually too wide."}, "notes": ["The least direct gap is taken within one spin.", "HSE06's band edges were sought on its k-mesh, at points where the ground state's bands lie at or near their edges, and where its own levels pointed to a narrower gap. So a place that symmetry doesn't fix is usually taken from those bands, and is only rough.", "Spin–orbit coupling, which is left out, may change this gap.", "An atomic sphere holds only a third to three quarters of a 4d or 5d ion's spin.", "Coordinates of k are in the reciprocal axes of the conventional cell.", "The remaining notes are on the crystal's structure and ground state.", "The gap in r²SCAN+U may be too narrow, but a U on Mo or W can also open a gap in a crystal that is really a metal.", "The magnetic orders were compared without spin–orbit coupling, which is strong on W, and can change which is lowest.", "r²SCAN+U can choose the wrong magnetic order, or give one to a crystal that really has none."], "caution": "The crystal's structure or ground state is in some doubt; see the notes after the results.", "values": {"band_gap_eV": 2.25, "gap_type": "between opposite spins", "valence_top_at": "zone-boundary point k = (0, 0, 1.5)", "conduction_bottom_at": "zone-boundary point k = (0, 0.5, 1)", "least_direct_gap_eV": 3.31, "least_direct_gap_at": "near k = (0, 0.25, 0.5)", "band_gap_with_spin_orbit_eV": null, "sizes_of_the_largest_moments_within_atomic_spheres_μB": {"Cr": 2.38, "W": 1.5}}, "structure": {"cell": {"a": 5.065, "c": 13.953}, "sites": [["Cr", "3a", 0, 0, 0], ["W", "3b", 0, 0, 0.5], ["F", "18f", 0.0159, 0.3715, 0.7463]], "relaxed_in": "r²SCAN+U (U = 1 eV on Cr and 3 eV on W)", "starting_structure": "a calculated one from the Open Quantum Materials Database"}, "ground_state": {"method": "r²SCAN+U", "program": "dft", "energy_above_hull_meV_per_atom": 0, "band_gap_eV": 2.36, "band_gap_with_spin_orbit_eV": 2.22, "magnetic_order": "ferrimagnetic", "kind_of_order_is_decided_in_this_method": false}, "notes_on_the_results": {"notes": ["The valence top is in the spin of the negative moments, and the conduction bottom in the other.", "HSE06 with spin–orbit coupling isn't set up here for magnets. The change that the coupling makes in r²SCAN+U would leave a gap of 2.12 eV, but what it does to this partly filled shell there needn't hold in HSE06.", "The remaining notes are on the crystal's structure and ground state.", "The crystal's relaxation began in space group P-1 with 8 atoms in the primitive cell, and ended within 0.03 Å of the higher symmetry of space group R-3.", "The magnetic order is undecided, since the lowest states are too close to rank with confidence."]}, "run_times": {"this_property": ["HSE06 single point with band energies (8 atoms, 4×4×4 k-mesh, bands at 3 k-points, spin-polarised): 13 s on 16 vCPUs (AMD EPYC).", "PBEsol+U single point (8 atoms, 3×3×3 k-mesh, spin-polarised): 4 s on 4 vCPUs (AMD EPYC).", "HSE06 single point (8 atoms, 4×4×4 k-mesh, spin-polarised): 13 s on 16 vCPUs (AMD EPYC).", "Together these used 7.2 vCPU-minutes."]}}